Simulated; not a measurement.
{"material": "amorphous Al₃₅Hf₃₅Zr₃₀ oxide", "nominal_atomic_percent": {"Al": 12.39, "Hf": 12.39, "O": 64.6, "Zr": 10.62}, "how_its_cells_were_made": "The learned potential PET-MAD-S 1.6 cooled 6 melts of about 97 atoms (starting temperature 4100 to 4500 K) at 90 to 99 K/ps, with its pressure corrected to DFT's, to 45% of their starting temperature, and then to 300 K in a few ps. VASP, in r²SCAN+rVV10 without spin, then relaxed each glass's atoms and volume at 0 K. Springs kept the hot anions from pairing. So fast a quench leaves more disorder than a real glass has, and the composition may really crystallise or unmix.", "cells": 6, "density": {"method": "The volume that VASP's r²SCAN+rVV10 gave after the learned potential's quench.", "known_error": "It was 4% from the measured density (root mean square) in 45 oxide glasses and dense films.", "g_per_cm3": 6.33}, "thermal_conductivity": {"method": "Calculated by the harmonic theory of Allen and Feldman, in r²SCAN+rVV10 without spin, by our plane-wave PAW DFT code. That relaxed each cell's atoms again at its volume, to 0.003 eV/Å, and found its force constants by perturbation theory, at 500 eV and Γ. They were interpolated to 4×4×4 wavevectors, with the long-ranged forces of the Born charges. A mode's diffusivity sums its couplings to the others by the heat flux, and we gave that sum's delta function a Gaussian's standard deviation of 1.2 to 1.3 meV, which is four spacings of the lower half of the modes. The modes have Bose–Einstein statistics, and the structure is frozen at every temperature. Anharmonicity, the long free paths of sound waves, any electrons' heat and a film's interfaces are left out.", "known_error": "It usually reads low, and it failed its check on films. For about 55 bulk oxide glasses at room temperature, it gave a median 0.8 of the measured value, and 0.65 to 1.1 for eight in ten. About a quarter of those were measured as diffusivities, which we multiplied by our own heat capacities. For 19 oxide and nitride films the median was 0.8 too, but that range was 0.5 to 1.6, and it predicted the changes between one laboratory's films no better than assuming none. In–Zn and In–Ga–Zn oxides read 0.45 to 0.75, and no oxide of Hf or Zr could be checked. Other temperatures are nearly unchecked, and the cold values can be much lower still, as Si₃N₄'s was at 100 K.", "numerical_tests": "In tests on three to fourteen oxide cells each, other k-points, a higher cutoff or HSE06 moved the value at 300 K by under 2%. Twice the atoms moved Al₂O₃'s by 2%, and SiO₂'s by −1 ± 8%. VASP's force constants, with our own sum, agreed within 3% in two cells.", "at_300_k_w_per_m_k": 0.916, "its_standard_error_over_the_cells": 0.02, "by_cell_at_300_k_w_per_m_k": {"1": 0.933, "2": 0.925, "3": 0.879, "4": 0.994, "5": 0.931, "6": 0.836}, "thermal_diffusivity_at_300_k_mm2_per_s": 0.366, "by_temperature_w_per_m_k": {"100 K": 0.396, "150 K": 0.583, "200 K": 0.729, "250 K": 0.837, "300 K": 0.916, "400 K": 1.02, "500 K": 1.07, "600 K": 1.11}}, "minimum_thermal_conductivity": {"method": "Cahill and Pohl's formula, for comparison, with the speeds of sound from Voigt's averages of VASP's r²SCAN+rVV10 elastic constants. For those a learned potential proposed how the ions follow a strain.", "known_error": "For about 75 oxides and nitrides, the value at 300 K was a median 1.0 times the measured one, and 0.7 to 1.6 for eight in ten. Such cells' Young's moduli average about a fifth under the measured ones, so the speeds are probably a tenth low.", "longitudinal_and_transverse_speeds_km_per_s": [5.59, 3.0], "at_300_k_w_per_m_k": 1.1, "at_high_temperature_w_per_m_k": 1.2}, "thermodynamics": {"method": "Our harmonic sums over the same r²SCAN+rVV10 modes of our DFT code, at constant volume.", "known_error": "They weren't checked against measurements. They leave out anharmonicity, expansion, the glass transition and the configurational entropy.", "heat_capacity_j_per_g_k": {"100 K": 0.146, "150 K": 0.231, "200 K": 0.301, "250 K": 0.355, "300 K": 0.396, "400 K": 0.449, "500 K": 0.48, "600 K": 0.498}, "vibrational_entropy_at_300_k_j_per_k_and_mole_of_atoms": 17.5, "zero_point_energy_mev_per_atom": 75.1}, "vibrations": {"method": "Our sums over the same harmonic r²SCAN+rVV10 modes and Allen–Feldman diffusivities of our DFT code, with the cells pooled. A participation ratio is 1 where all atoms share a mode's energy equally.", "known_error": "They weren't checked against measurements. In four cells of various glasses, VASP's wavenumbers agreed within about 5 cm⁻¹ (root mean square). So small a cell describes the lowest band poorly, and overstates a localised mode's participation ratio.", "columns": ["per cent of the modes", "their mean diffusivity in mm²/s", "per cent of the conductivity at 300 K", "their mean participation ratio at Γ", "per cent of the infrared intensity at Γ, by the Born charges of every cell"], "by_wavenumber_per_cm": {"0 to 100": [6.7, 0.601, 15.2, 0.19, 0.8], "100 to 200": [15.5, 0.397, 22.3, 0.28, 4.4], "200 to 300": [15.5, 0.361, 18.8, 0.41, 13.1], "300 to 400": [14.6, 0.337, 14.8, 0.42, 21.2], "400 to 500": [14.5, 0.328, 12.5, 0.4, 20.3], "500 to 600": [12.1, 0.302, 8.1, 0.35, 18.7], "600 to 700": [8.5, 0.291, 4.4, 0.3, 9.6], "700 to 800": [7.6, 0.268, 2.9, 0.25, 7.4], "800 to 900": [4.5, 0.203, 1.1, 0.12, 3.9], "900 to 1000": [0.5, 0.099, 0.0, 0.06, 0.5], "1000 to 1100": [0.1, 0.017, 0.0, 0.02, 0.1]}}, "dielectric_response": {"method": "Perturbation theory in r²SCAN+rVV10 by our DFT code, on a shifted 2×2×2 mesh, with the ions' part from the harmonic modes at Γ. One soft mode can dominate that part in a cell, so these are medians over every cell.", "known_error": "These weren't themselves checked against measurements. In 356 oxide cells both constants were a median 2% above those of a method in VASP, whose static constant erred by about 25% against measured oxides. That one was 1.6 to 1.8 times too high for five of nine films with much La or Zr, and only 0.4 to 0.6 of the four highest measured constants, those of Nb₂O₅, SrTa₂O₆, LaLuO₃ and a bismuth borate.", "electronic_dielectric_constant": 3.99, "static_dielectric_constant": 18.0, "mean_born_charges_e": {"Al": 2.96, "Hf": 4.94, "O": -2.33, "Zr": 4.97}}, "run_times": ["r²SCAN+rVV10 relaxation, perturbation theory with a field and Allen–Feldman sums in our DFT code, 6 runs (96 to 99 atoms): 465 to 639 s each on 16 vCPUs (AMD EPYC)."]}